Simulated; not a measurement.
{"material": "amorphous Hf₀.₇Sn₀.₃O₂ on 4H-SiC", "family": "amorphous insulators on GaN and silicon carbide", "design": {"channel": "4H-SiC", "host": "Hf", "guest": "Sn", "share": 0.3, "nitrogen": 0}, "what": "one cell of amorphous Hf₀.₇Sn₀.₃O₂", "formula": "Hf24Sn10O68", "method": "Quenched from the melt with the learned potential PET-MAD, which also gave the vibrations, and relaxed with its cell in r²SCAN (our DFT code). The gap with vibrations is from one snapshot, so its difference from the gap at rest is noisy. A gap is at Γ. It passes over one filled level for every 20 anions, and up to as many empty ones that are spread over fewer than ten atoms. The optical permittivity is from r²SCAN in VASP.", "check_against_measurements": {"summary": "Barriers for holes were compared with 18 photoemission values from three groups, mostly of simple oxides on GaN. A change of insulator within one group's values was 0.63 eV off, against 1.03 eV for predicting no change, but among the metal oxides alone it was hardly better than predicting no change. Barriers for electrons failed the same check (1.6 eV off, no better than no change), and oxynitrides, the interface's own dipole and the other properties are unchecked.", "properties": {"barrier for holes": {"bar": "missed, with an error in a change of 0.63 eV, where 0.5 was allowed and predicting no change gives 1.03", "least_change_taken_as_resolved": "0.65 eV"}}, "failed": {"barrier for electrons": "an error in a change of 1.63 eV, against a bar of 0.50 and 1.60 for predicting no change"}}, "known_limit": "Against 12 measured cases on GaN and SiC, ten of this method's conduction edges were within about 0.8 eV, as often high as low. MgO's was about 3 eV too low, and that of an oxide of Al and Ti 1.5 eV too high. So a change in the barrier for electrons between insulators was no better than predicting none.", "caveats": ["By our own rule, a cell is partly crystallised if its cations' strongest Bragg peak is over half a perfect crystal's. Glassy ones have 0.15 to 0.4 of it, and some lie between.", "The hybrid's gaps of these glasses can miss those of real films by about 2 eV either way. Silica's is 9.9 eV against a measured 8.9 (Afanas'ev and Stesmans, 2000), and MgO's barriers on GaN are 2.3 eV for holes and 0.1 for electrons, against a measured 1.2 and 2.8 (Supardan and colleagues, 2019)."], "quench_ps": 14.4, "partly_crystallised": false, "density_g_cm3": 7.622, "optical_permittivity_zz": 3.867, "gap_ev": {"r2scan": 3.676, "hse06": 4.726, "dielectric_dependent_pbe0": 5.56, "dielectric_dependent_pbe0_with_vibrations": 5.334}, "cations": {"Hf": {"anions_around": 6.292, "median_bond_angstrom": 2.112}, "Sn": {"anions_around": 5.5, "median_bond_angstrom": 2.042}}, "largest_force_left_ev_angstrom": 0.029, "structure_from_learned_potential": {"lattice_angstrom": [[11.269, 0.0, 0.0], [0.0, 11.269, 0.0], [0.0, 0.0, 11.269]], "sites_fractional": [["O", 0.8703, 0.127, 0.6304], ["O", 0.2139, 0.8147, 0.7325], ["O", 0.6009, 0.4647, 0.7588], ["O", 0.275, 0.2897, 0.3624], ["Sn", 0.5489, 0.9229, 0.5338], ["O", 0.0558, 0.9914, 0.2651], ["O", 0.5914, 0.9643, 0.0019], ["O", 0.3663, 0.7118, 0.5492], ["O", 0.7191, 0.9717, 0.5706], ["Sn", 0.7944, 0.7154, 0.5168], ["Hf", 0.5309, 0.1337, 0.9898], ["Hf", 0.3416, 0.2624, 0.1788], ["O", 0.3357, 0.5568, 0.3486], ["O", 0.9114, 0.4882, 0.0804], ["Hf", 0.5579, 0.4083, 0.9282], ["O", 0.6411, 0.3975, 0.0883], ["O", 0.1404, 0.0666, 0.8382], ["Hf", 0.6429, 0.2803, 0.2256], ["Sn", 0.0068, 0.994, 0.9523], ["O", 0.8893, 0.072, 0.8473], ["O", 0.1221, 0.0708, 0.5021], ["O", 0.1803, 0.6704, 0.9533], ["O", 0.4325, 0.2389, 0.5241], ["O", 0.1014, 0.3239, 0.5834], ["Hf", 0.2989, 0.1345, 0.4742], ["O", 0.8458, 0.3147, 0.4988], ["Hf", 0.7507, 0.5334, 0.1349], ["Hf", 0.7274, 0.4405, 0.4521], ["O", 0.3015, 0.5707, 0.7837], ["O", 0.6262, 0.7738, 0.475], ["O", 0.2668, 0.425, 0.1165], ["O", 0.6327, 0.8982, 0.2148], ["O", 0.464, 0.9041, 0.6864], ["O", 0.6499, 0.2689, 0.4003], ["Sn", 0.0196, 0.921, 0.4233], ["Hf", 0.7756, 0.1965, 0.7844], ["O", 0.5108, 0.1425, 0.1787], ["Hf", 0.0728, 0.69, 0.7992], ["Hf", 0.8436, 0.9496, 0.7083], ["Sn", 0.9098, 0.4755, 0.9092], ["Sn", 0.565, 0.885, 0.8368], ["O", 0.2773, 0.1039, 0.6622], ["Hf", 0.1937, 0.0305, 0.1528], ["O", 0.4303, 0.5275, 0.9875], ["O", 0.9965, 0.9153, 0.6023], ["Sn", 0.7311, 0.8657, 0.0635], ["Hf", 0.9295, 0.1234, 0.2206], ["Hf", 0.2915, 0.796, 0.0275], ["Hf", 0.711, 0.6267, 0.7764], ["O", 0.4592, 0.8049, 0.3218], ["O", 0.7574, 0.4178, 0.2737], ["O", 0.5656, 0.6017, 0.2006], ["O", 0.1639, 0.8179, 0.4039], ["O", 0.4487, 0.2914, 0.0281], ["O", 0.594, 0.0421, 0.4031], ["O", 0.0814, 0.501, 0.8556], ["O", 0.8835, 0.075, 0.4011], ["O", 0.4683, 0.3785, 0.2573], ["O", 0.8908, 0.803, 0.4028], ["O", 0.4081, 0.8008, 0.8945], ["O", 0.6517, 0.2371, 0.9111], ["O", 0.3327, 0.4321, 0.5983], ["Hf", 0.7342, 0.1375, 0.494], ["Hf", 0.9958, 0.2224, 0.4872], ["O", 0.7669, 0.5594, 0.6028], ["Sn", 0.3762, 0.7247, 0.7231], ["O", 0.7447, 0.6108, 0.3747], ["O", 0.263, 0.1631, 0.0555], ["O", 0.8988, 0.6327, 0.8269], ["O", 0.4435, 0.293, 0.8026], ["O", 0.6579, 0.2299, 0.6447], ["O", 0.8801, 0.9523, 0.0769], ["O", 0.414, 0.0626, 0.8846], ["O", 0.0409, 0.1187, 0.0779], ["O", 0.3883, 0.9768, 0.4542], ["O", 0.3139, 0.6891, 0.1631], ["O", 0.7178, 0.5315, 0.9377], ["O", 0.147, 0.9037, 0.0314], ["O", 0.0969, 0.6032, 0.6495], ["O", 0.015, 0.2437, 0.3141], ["Hf", 0.1762, 0.4481, 0.6816], ["Hf", 0.47, 0.9847, 0.2741], ["O", 0.8682, 0.3383, 0.8155], ["O", 0.2192, 0.3406, 0.8387], ["O", 0.7665, 0.1705, 0.1757], ["O", 0.3504, 0.9294, 0.1379], ["Hf", 0.3111, 0.732, 0.3902], ["O", 0.3091, 0.0948, 0.2831], ["Hf", 0.3884, 0.4069, 0.432], ["Hf", 0.148, 0.9731, 0.6872], ["Sn", 0.2929, 0.179, 0.8332], ["Hf", 0.5173, 0.3415, 0.6528], ["O", 0.7003, 0.783, 0.9058], ["O", 0.759, 0.7142, 0.1541], ["O", 0.9985, 0.8679, 0.8186], ["O", 0.6861, 0.0113, 0.7881], ["Hf", 0.249, 0.4954, 0.9422], ["O", 0.7894, 0.778, 0.6831], ["O", 0.5545, 0.4504, 0.5029], ["Sn", 0.4045, 0.5365, 0.1735], ["Hf", 0.6302, 0.736, 0.2941], ["O", 0.5552, 0.7055, 0.746]]}, "structure_after_r2scan": {"lattice_angstrom": [[11.173, 0.005, 0.118], [0.005, 11.237, -0.002], [0.118, -0.002, 11.382]], "sites_fractional": [["O", 0.8699, 0.1271, 0.629], ["O", 0.2152, 0.8146, 0.7325], ["O", 0.6011, 0.4644, 0.7598], ["O", 0.2749, 0.2901, 0.3664], ["Sn", 0.5462, 0.9236, 0.5332], ["O", 0.0552, 0.9906, 0.2659], ["O", 0.5885, 0.9616, 0.0005], ["O", 0.3689, 0.7122, 0.5506], ["O", 0.7157, 0.9735, 0.5721], ["Sn", 0.7923, 0.7165, 0.5146], ["Hf", 0.5274, 0.1321, 0.9902], ["Hf", 0.3396, 0.2635, 0.1825], ["O", 0.3343, 0.5561, 0.3511], ["O", 0.9134, 0.4844, 0.0748], ["Hf", 0.5603, 0.4069, 0.9304], ["O", 0.6431, 0.3959, 0.0879], ["O", 0.1401, 0.0678, 0.8384], ["Hf", 0.6436, 0.279, 0.2253], ["Sn", 0.0057, 0.9958, 0.9522], ["O", 0.8888, 0.0722, 0.8451], ["O", 0.1215, 0.0733, 0.5028], ["O", 0.1801, 0.6695, 0.9552], ["O", 0.4334, 0.2394, 0.5244], ["O", 0.1029, 0.3252, 0.5842], ["Hf", 0.2993, 0.1354, 0.4745], ["O", 0.846, 0.3169, 0.4989], ["Hf", 0.7523, 0.5315, 0.1336], ["Hf", 0.7292, 0.4412, 0.4484], ["O", 0.3029, 0.57, 0.7858], ["O", 0.6249, 0.7755, 0.4728], ["O", 0.2656, 0.4256, 0.1184], ["O", 0.6327, 0.8979, 0.2125], ["O", 0.4637, 0.9045, 0.6876], ["O", 0.6517, 0.2694, 0.3981], ["Sn", 0.0197, 0.9241, 0.425], ["Hf", 0.7754, 0.1974, 0.7819], ["O", 0.5116, 0.1422, 0.1786], ["Hf", 0.0754, 0.6907, 0.8001], ["Hf", 0.8423, 0.9494, 0.7076], ["Sn", 0.9083, 0.4753, 0.9057], ["Sn", 0.5639, 0.8844, 0.8359], ["O", 0.2754, 0.1044, 0.6619], ["Hf", 0.195, 0.0286, 0.1533], ["O", 0.4305, 0.5275, 0.9888], ["O", 0.9973, 0.9147, 0.6026], ["Sn", 0.7286, 0.8629, 0.0592], ["Hf", 0.9315, 0.1269, 0.225], ["Hf", 0.2909, 0.7949, 0.0292], ["Hf", 0.7123, 0.6249, 0.7733], ["O", 0.4585, 0.8033, 0.3221], ["O", 0.7582, 0.4183, 0.271], ["O", 0.5654, 0.6011, 0.2015], ["O", 0.1639, 0.8193, 0.4084], ["O", 0.4493, 0.2912, 0.0295], ["O", 0.5938, 0.0424, 0.4024], ["O", 0.0818, 0.5015, 0.8554], ["O", 0.8838, 0.0769, 0.4024], ["O", 0.4685, 0.3789, 0.2577], ["O", 0.8898, 0.8078, 0.4038], ["O", 0.4073, 0.7998, 0.8941], ["O", 0.6504, 0.2351, 0.9104], ["O", 0.3358, 0.4327, 0.6005], ["Hf", 0.7316, 0.1386, 0.4948], ["Hf", 0.997, 0.2249, 0.4887], ["O", 0.7673, 0.5597, 0.599], ["Sn", 0.3781, 0.724, 0.7231], ["O", 0.7467, 0.6127, 0.3725], ["O", 0.2624, 0.1648, 0.0623], ["O", 0.899, 0.6331, 0.8241], ["O", 0.4422, 0.291, 0.8025], ["O", 0.6567, 0.2311, 0.6448], ["O", 0.8791, 0.9463, 0.0717], ["O", 0.4099, 0.0617, 0.8867], ["O", 0.0395, 0.117, 0.0797], ["O", 0.3864, 0.9755, 0.4555], ["O", 0.3122, 0.6891, 0.1645], ["O", 0.7189, 0.5296, 0.9352], ["O", 0.1484, 0.9051, 0.0297], ["O", 0.1006, 0.6032, 0.6517], ["O", 0.0167, 0.2468, 0.3162], ["Hf", 0.1768, 0.447, 0.6846], ["Hf", 0.4698, 0.9836, 0.2743], ["O", 0.8699, 0.3389, 0.8112], ["O", 0.218, 0.3397, 0.8404], ["O", 0.7694, 0.1701, 0.1749], ["O", 0.352, 0.9278, 0.1385], ["Hf", 0.3109, 0.7306, 0.3947], ["O", 0.3074, 0.0937, 0.2853], ["Hf", 0.3908, 0.4066, 0.433], ["Hf", 0.1464, 0.9718, 0.6882], ["Sn", 0.2925, 0.1779, 0.8289], ["Hf", 0.5156, 0.3447, 0.6539], ["O", 0.6997, 0.7819, 0.9026], ["O", 0.7596, 0.713, 0.1501], ["O", 0.0011, 0.8703, 0.8171], ["O", 0.684, 0.0117, 0.7885], ["Hf", 0.2485, 0.4948, 0.9443], ["O", 0.79, 0.7777, 0.6798], ["O", 0.5563, 0.4511, 0.5025], ["Sn", 0.4025, 0.537, 0.1744], ["Hf", 0.631, 0.736, 0.2928], ["O", 0.557, 0.7061, 0.7443]]}, "run_times": ["r²SCAN and HSE06 on the channel's crystal in our DFT code (8 atoms): 8 s on 16 vCPUs (Intel Xeon).", "melt, quench and vibrations of the glass with PET-MAD, 6 runs (102 atoms): 1,607 to 2,035 s each on 4 vCPUs (AMD EPYC).", "r²SCAN relaxation of the glass in our DFT code, 6 runs (102 atoms): 215 to 489 s each on 16 vCPUs (AMD EPYC, Intel Xeon).", "levels of the glass in our DFT code, once with HSE06 and twice with dielectric-dependent PBE0, 6 runs (102 atoms): 404 to 1,233 s each on 16 vCPUs (AMD EPYC, Intel Xeon).", "melt and quench of the insulator on the channel with PET-MAD, 10 runs (279 atoms): 1,294 to 2,071 s each on 16 vCPUs (AMD EPYC).", "r²SCAN relaxation of the stack in our DFT code, 10 runs (375 atoms): 292 to 770 s each on 16 vCPUs (AMD EPYC, Intel Xeon)."]}